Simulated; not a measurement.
{"material": "WSSe on TeO₂", "family": "stacked monolayers of unlike semiconductors", "design": {"first": "TeO2", "second": "WSSe"}, "what": "The band offsets of one monolayer on another. The barrier for an electron is the second sheet's conduction edge less the first's, and for a hole the first's valence edge less the second's. Where a sheet's two faces are of different elements, the one named last faces the other sheet. A polar sheet's free structure may be given either way up. No sheet's stability was tested. Structures are Cartesian, in Å.", "method": "Each free sheet is relaxed in r²SCAN+rVV10 within its structure type, after a rough relaxation in PBEsol. Its band edges against the vacuum are HSE06's, with r²SCAN's shift by spin–orbit coupling. A slightly strained common cell, relaxed in r²SCAN+rVV10, adds the dipole that joining makes. It stands for a twisted or incommensurate stack, on which the spacing and binding depend. The sheets' mixing of states and screening of each other are left out, as are excitons, and an alloy is one ordered cell. All is in VASP, without spin polarisation.", "check_against_measurements": {"summary": "No barrier for electrons was scored against a measurement in this family. Five between dichalcogenides of Mo, W or Pt were missed by 0.07 eV on average (Baranowski 2017, Li 2021, Catanzaro 2023, Zhao 2024, Zhang 2025). The one that was found for another sheet, from MoS₂ into BN, is converted from two measurements for holes that disagree (Xing 2020, Huberich 2026), and the calculation is 1.3 eV under their mean. The barrier for holes failed its check, mostly through doubtful measurements that it missed by up to 2.8 eV, as from WSe₂ into SnS₂ (Zribi 2019). It was 0.4 to 0.5 eV too small into BN from three dichalcogenides (Ulstrup 2019, Sushko 2020, Magorrian 2022), and 0.4 too large from MoSe₂ into PbI₂ (Xiao 2020). From WS₂ into GaS it is 0.97 eV, against 0.58 for stoichiometric GaS and 0.92 for a sulphur-poor film (Lu 2021). The least change below is a guess from those misses. No binding energy was checked.", "properties": {"barrier for electrons": {"bar": "unchecked", "least_change_taken_as_resolved": "0.6 eV"}}, "failed": {"barrier for holes": "an error in a change of 1.12 eV, against a bar of 0.35 and 1.07 for predicting no change, mostly through three doubtful measurements among nine"}}, "caution": "Some of these results are doubtful; see the notes after them.", "first": {"name": "TeO2", "formula": "TeO2", "structure_type": "as in tellurite", "edges_against_the_facing_vacuum_eV": {"r2SCAN": {"valence": -6.157, "conduction": -3.107}, "HSE06": {"valence": -6.6, "conduction": -2.851}, "HSE06_with_spin_orbit_shift": {"valence": -6.601, "conduction": -2.936}}, "edges_in_this_cell's_zone": ["Γ", "Γ"], "gap_eV": 3.665, "least_direct_gap_eV": 3.665, "vacuum_rise_from_far_to_facing_side_eV": -0.0, "before_relaxing": {"symbols": ["Te", "Te", "O", "O", "O", "O", "O", "O", "Te", "Te", "O", "O"], "cell": [[5.464, 0.0, 0.0], [0.0, 5.607, 0.0], [0.0, 0.0, 18.18818]], "positions": [[5.324668, 4.923507, 10.516627], [0.139332, 0.683493, 7.671553], [4.715432, 4.608954, 8.769145], [4.250992, 3.285702, 11.18818], [0.748568, 0.998046, 9.419035], [3.945008, 0.482202, 11.18818], [1.518992, 5.124798, 7.0], [1.213008, 2.321298, 7.0], [2.871332, 2.120007, 10.516627], [2.592668, 3.486993, 7.671553], [1.983432, 3.801546, 9.419035], [3.480568, 1.805454, 8.769145]]}, "relaxed": {"symbols": ["Te", "Te", "O", "O", "O", "O", "O", "O", "Te", "Te", "O", "O"], "cell": [[5.192909, 0.0, 0.0], [0.0, 5.571095, 0.0], [0.0, 0.0, 17.974703]], "positions": [[5.083525, 4.874988, 10.424034], [0.109384, 0.696107, 7.550669], [4.474066, 4.613458, 8.643875], [4.180796, 3.175455, 10.974703], [0.718843, 0.957636, 9.330829], [3.608567, 0.389907, 10.974703], [1.584341, 5.181187, 7.0], [1.012113, 2.39564, 7.0], [2.705839, 2.08944, 10.424034], [2.48707, 3.481654, 7.550669], [1.877612, 3.743184, 9.330829], [3.315297, 1.827911, 8.643875]]}}, "second": {"name": "WSSe", "formula": "WSeS", "structure_type": "trigonal prisms, like MoS₂", "edges_against_the_facing_vacuum_eV": {"r2SCAN": {"valence": -5.272, "conduction": -3.432}, "HSE06": {"valence": -5.459, "conduction": -3.272}, "HSE06_with_spin_orbit_shift": {"valence": -5.229, "conduction": -3.325}}, "edges_in_this_cell's_zone": ["K", "K"], "gap_eV": 1.904, "least_direct_gap_eV": 1.904, "vacuum_rise_from_far_to_facing_side_eV": -0.709, "before_relaxing": {"symbols": ["S", "W", "Se"], "cell": [[3.1702, 0.0, 0.0], [-1.5851, 2.745474, 0.0], [0.0, 0.0, 17.387262]], "positions": [[0.0, 1.830316, 7.0], [0.0, 0.0, 8.583144], [0.0, 1.830316, 10.387262]]}, "relaxed": {"symbols": ["S", "W", "Se"], "cell": [[3.237731, 0.0, 0.0], [-1.618866, 2.803957, 0.0], [0.0, 0.0, 17.230382]], "positions": [[-0.0, 1.869305, 7.0], [-0.0, 0.0, 8.529773], [-0.0, 1.869305, 10.230382]]}}, "alignment": "type I, with both carriers lowest in WSSe", "barriers_from_first_into_second_eV": {"electron": -0.35, "hole": -1.412}, "stack": {"principal_strains": [[0.0241, -0.0132], [0.0137, -0.0225]], "spacing_A": 3.191, "rigid_binding_meV_per_A2": 16.46, "rise_of_second_sheet_by_the_dipole_eV": 0.04, "before_relaxing": {"symbols": ["Te", "Te", "O", "O", "O", "O", "O", "O", "Te", "Te", "O", "O", "Te", "Te", "O", "O", "O", "O", "O", "O", "Te", "Te", "O", "O", "Te", "Te", "O", "O", "O", "O", "O", "O", "Te", "Te", "O", "O", "Te", "Te", "O", "O", "O", "O", "O", "O", "Te", "Te", "O", "O", "S", "W", "Se", "S", "W", "Se", "S", "W", "Se", "S", "W", "Se", "S", "W", "Se", "S", "W", "Se", "S", "W", "Se", "S", "W", "Se", "S", "W", "Se", "S", "W", "Se", "S", "W", "Se", "S", "W", "Se", "S", "W", "Se"], "cell": [[11.411093, 0.0, 0.0], [-5.705547, 10.248744, 0.0], [0.0, 0.0, 24.193085]], "positions": [[4.99264, 0.10794, 10.424034], [0.712906, 5.016432, 7.550669], [4.724798, 0.709356, 8.643875], [3.252091, 0.998755, 10.974703], [0.980747, 4.415017, 9.330829], [0.399317, 1.563432, 10.974703], [5.306228, 3.560942, 7.0], [2.453456, 4.125617, 7.0], [2.139866, 2.454245, 10.424034], [3.565679, 2.670127, 7.550669], [3.833521, 3.271541, 9.330829], [1.872025, 1.852831, 8.643875], [10.698186, 0.10794, 10.424034], [6.418453, 5.016432, 7.550669], [10.430345, 0.709356, 8.643875], [8.957637, 0.998755, 10.974703], [6.686294, 4.415017, 9.330829], [6.104863, 1.563432, 10.974703], [-0.399318, 3.560942, 7.0], [8.159002, 4.125617, 7.0], [7.845412, 2.454245, 10.424034], [9.271226, 2.670127, 7.550669], [9.539067, 3.271541, 9.330829], [7.577572, 1.852831, 8.643875], [-0.712907, 5.232312, 10.424034], [-4.99264, 10.140804, 7.550669], [-0.980749, 5.833728, 8.643875], [-2.453456, 6.123127, 10.974703], [-4.7248, 9.539389, 9.330829], [6.104863, 6.687804, 10.974703], [-0.399318, 8.685314, 7.0], [-3.252091, 9.249989, 7.0], [-3.565681, 7.578617, 10.424034], [-2.139867, 7.794499, 7.550669], [-1.872026, 8.395913, 9.330829], [-3.833521, 6.977203, 8.643875], [4.99264, 5.232312, 10.424034], [0.712906, 10.140804, 7.550669], [4.724798, 5.833728, 8.643875], [3.25209, 6.123127, 10.974703], [0.980747, 9.539389, 9.330829], [0.399317, 6.687804, 10.974703], [5.306228, 8.685314, 7.0], [2.453455, 9.249989, 7.0], [2.139866, 7.578617, 10.424034], [3.565679, 7.794499, 7.550669], [3.833521, 8.395913, 9.330829], [1.872025, 6.977203, 8.643875], [8.209987, 1.221153, 17.193085], [9.526652, 2.535095, 15.663312], [8.209987, 1.221153, 13.962703], [6.015546, 3.586248, 17.193085], [7.332211, 4.90019, 15.663312], [6.015546, 3.586248, 13.962703], [5.13777, 0.432788, 17.193085], [6.454435, 1.74673, 15.663312], [5.13777, 0.432788, 13.962703], [3.821105, 5.951343, 17.193085], [5.13777, 7.265284, 15.663312], [3.821105, 5.951343, 13.962703], [2.943329, 2.797883, 17.193085], [4.259994, 4.111825, 15.663312], [2.943329, 2.797883, 13.962703], [-3.639995, 9.893168, 17.193085], [3.382217, 0.958365, 15.663312], [-3.639995, 9.893168, 13.962703], [1.626664, 8.316438, 17.193085], [2.943329, 9.630379, 15.663312], [1.626664, 8.316438, 13.962703], [0.748887, 5.162978, 17.193085], [2.065552, 6.47692, 15.663312], [0.748887, 5.162978, 13.962703], [-0.128889, 2.009518, 17.193085], [1.187776, 3.32346, 15.663312], [-0.128889, 2.009518, 13.962703], [4.698881, 9.104803, 17.193085], [0.31, 0.17, 15.663312], [4.698881, 9.104803, 13.962703], [-1.445554, 7.528073, 17.193085], [-0.128889, 8.842014, 15.663312], [-1.445554, 7.528073, 13.962703], [9.087763, 4.374613, 17.193085], [-1.006665, 5.688555, 15.663312], [9.087763, 4.374613, 13.962703], [6.893322, 6.739708, 17.193085], [-3.201106, 8.053649, 15.663312], [6.893322, 6.739708, 13.962703]]}, "relaxed": {"symbols": ["Te", "Te", "O", "O", "O", "O", "O", "O", "Te", "Te", "O", "O", "Te", "Te", "O", "O", "O", "O", "O", "O", "Te", "Te", "O", "O", "Te", "Te", "O", "O", "O", "O", "O", "O", "Te", "Te", "O", "O", "Te", "Te", "O", "O", "O", "O", "O", "O", "Te", "Te", "O", "O", "S", "W", "Se", "S", "W", "Se", "S", "W", "Se", "S", "W", "Se", "S", "W", "Se", "S", "W", "Se", "S", "W", "Se", "S", "W", "Se", "S", "W", "Se", "S", "W", "Se", "S", "W", "Se", "S", "W", "Se", "S", "W", "Se"], "cell": [[11.411093, 0.0, 0.0], [-5.705547, 10.248744, 0.0], [0.0, 0.0, 24.36552]], "positions": [[4.99526, 0.112491, 10.401791], [0.710151, 5.010776, 7.536193], [4.757296, 0.732692, 8.620594], [3.267997, 0.994794, 10.941153], [0.94906, 4.394899, 9.319243], [0.419004, 1.564752, 10.919701], [5.29452, 3.551039, 7.002523], [2.440178, 4.135348, 7.00383], [2.14385, 2.45309, 10.397264], [3.563712, 2.675672, 7.536078], [3.805743, 3.294437, 9.318388], [1.909569, 1.831345, 8.61604], [10.705467, 0.104218, 10.387336], [6.415884, 5.009618, 7.53741], [10.466832, 0.730279, 8.60879], [8.978673, 0.987021, 10.922238], [6.652819, 4.392063, 9.321695], [6.121363, 1.571079, 10.939393], [-0.412793, 3.551481, 7.004018], [8.146964, 4.135611, 7.004802], [7.851713, 2.450879, 10.400385], [9.268495, 2.676402, 7.53767], [9.508223, 3.294633, 9.320495], [7.608997, 1.833125, 8.62001], [-0.708443, 5.237548, 10.4013], [-4.992931, 10.134504, 7.53075], [-0.949244, 5.856507, 8.620769], [-2.445453, 6.110678, 10.937928], [-4.75191, 9.516026, 9.312899], [6.104357, 6.702512, 10.919019], [-0.413037, 8.676309, 7.004161], [-3.262543, 9.258506, 7.002012], [-3.563546, 7.574327, 10.400533], [-2.142426, 7.799157, 7.538732], [-1.905081, 8.417399, 9.321617], [-3.801236, 6.955577, 8.620307], [4.988615, 5.234427, 10.393404], [0.709912, 10.135169, 7.536147], [4.75501, 5.851411, 8.611259], [3.251191, 6.110655, 10.912617], [0.951083, 9.518471, 9.317992], [0.408401, 6.704615, 10.933788], [5.294733, 8.675508, 7.0], [2.440679, 9.260827, 7.00152], [2.139307, 7.580908, 10.388565], [3.5635, 7.800658, 7.531285], [3.804836, 8.418191, 9.312532], [1.901296, 6.957961, 8.609152], [8.209586, 1.215133, 17.36552], [9.518094, 2.54062, 15.832077], [8.206249, 1.222131, 14.126388], [6.020152, 3.586061, 17.363205], [7.328974, 4.9063, 15.826333], [6.019813, 3.584534, 14.11665], [5.135776, 0.426389, 17.360608], [6.446128, 1.753811, 15.830375], [5.139953, 0.430819, 14.123446], [3.823834, 5.947305, 17.36287], [5.13545, 7.270227, 15.83106], [3.834287, 5.948066, 14.125501], [2.947483, 2.792003, 17.358739], [4.257364, 4.117712, 15.828222], [2.945829, 2.795999, 14.12082], [-3.639499, 9.891942, 17.359754], [3.372948, 0.960983, 15.821885], [-3.641537, 9.8892, 14.111605], [1.628556, 8.310342, 17.357428], [2.935383, 9.636749, 15.825576], [1.627054, 8.315632, 14.118834], [0.750917, 5.163037, 17.355954], [2.062084, 6.480874, 15.821192], [0.756378, 5.154244, 14.113832], [-0.127489, 2.005385, 17.364857], [1.18023, 3.328243, 15.828596], [-0.134886, 2.0107, 14.12432], [4.700921, 9.104342, 17.35931], [0.302949, 0.176929, 15.824426], [4.699709, 9.098936, 14.118298], [-1.440773, 7.520529, 17.358515], [-0.137008, 8.845742, 15.825937], [-1.444755, 7.530961, 14.111895], [-2.316426, 4.376201, 17.359299], [-1.011137, 5.694775, 15.816615], [-2.322102, 4.366127, 14.114725], [6.899835, 6.735605, 17.364712], [-3.205304, 8.060807, 15.827781], [6.900739, 6.738776, 14.127329]]}}, "notes_on_the_results": {"warnings": ["One barrier is too near zero for this method to settle the type of alignment."]}, "run_times": ["r²SCAN+rVV10 relaxation of a free sheet in VASP, on 6×6 k-points (12 atoms): 1,991 s on 16 vCPUs (AMD EPYC).", "r²SCAN and HSE06 bands of a free sheet in VASP, on 10×8 k-points (12 atoms): 600 s on 60 vCPUs (AMD EPYC).", "r²SCAN bands of a free sheet with spin–orbit coupling in VASP, on 10×8 k-points (12 atoms): 339 s on 60 vCPUs (AMD EPYC).", "r²SCAN+rVV10 relaxation of a free sheet in VASP, on 10×10 k-points (3 atoms): 328 s on 16 vCPUs (Intel Xeon).", "r²SCAN and HSE06 bands of a free sheet in VASP, on 18×18 k-points (3 atoms): 591 s on 16 vCPUs (AMD EPYC).", "r²SCAN bands of a free sheet with spin–orbit coupling in VASP, on 36×36 k-points (3 atoms): 524 s on 16 vCPUs (AMD EPYC).", "r²SCAN+rVV10 search for the stack's spacing in VASP, on 2×2 k-points (87 atoms): 4,315 s on 60 vCPUs (AMD EPYC).", "r²SCAN+rVV10 relaxation of the stack in VASP, on 2×2 k-points (87 atoms): 3,288 s on 60 vCPUs (Intel Xeon).", "r²SCAN+rVV10 energy and dipole of the stack in VASP, on 2×2 k-points (87 atoms): 662 s on 60 vCPUs (AMD EPYC).", "r²SCAN+rVV10 energy and dipole of the stack's lower sheet in VASP, on 2×2 k-points (48 atoms): 455 s on 60 vCPUs (Intel Xeon).", "r²SCAN+rVV10 energy and dipole of the stack's upper sheet in VASP, on 2×2 k-points (39 atoms): 471 s on 60 vCPUs (AMD EPYC)."]}